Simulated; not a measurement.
{"material": "amorphous SiO₂/largely crystalline HfO₂ with an oxide layer of 50% Be and 50% V, at 10.9×10¹⁴ cations/cm²", "family": "thinner and thicker dipole layers between amorphous silica and largely crystalline hafnia", "design": {"dopant": "V", "codopant": "Be", "share": 50, "cations": 12}, "added_cations_1e14_per_cm2": {"Be": 5.44, "V": 5.44}, "method": "Learned potentials made this structure. NEP89 quenched the two films, and PET-MAD relaxed them, and then, with every mass set to 25 u, melted the middle of the stack at 5000 K, held it at 3200 K for 4.5 ps, cooled it to 1400 K in 9 ps and then to 100 K, and relaxed it. r²SCAN at 500 eV (PAW, Γ point, dipole correction) then relaxed it for up to 12 steps, towards 0.12 eV/Å. Atoms tagged 0 stayed where the potentials put them, and those tagged 2 moved as one body. The undoped stacks' and crystalline oxides' values were calculated beforehand in the DFT code, with the same PAW files. A threshold shift is the vacuum step of a blank, which is the same stack with a layer of HfO₂, less this stack's. The blank's layer has as many cations as this one. What HSE06 adds to the blank is taken from a blank with eight. No cell was tested for whether bonds still join the silica to the hafnia.", "check_against_measurements": "At this dose the method failed its check. With La, Al and Y, mean shifts from the blank were 0.37 V off, where predicting no shift gives 0.29, though the three came out in the measured order. From the stack with no layer, which wasn't the check's zero, they were 0.20 V off. The measured values were interpolated or scaled from other doses, and the other elements and quantities are unchecked at this one. No measured shift was compared for Be. No measured shift was compared for V.", "limits": "There is no silicon channel, gate metal or fixed charge, and the layer was put at the interface by hand. The potentials have no explicit long-range electrostatics. PET-MAD's energies favour large dipoles more than r²SCAN's do, so it probably exaggerates differences between layers. The slab's free faces can set its gap. The melt's height is fixed by an assumed volume for each oxide, which the added thickness mostly repeats.", "note": "This is one small glass. Its step scatters from glass to glass by 0.6 to 1.2 V, depending on the layer, so only the mean of many is a prediction. A state's shares are as the DFT code divides it among the atoms, and another division would give other shares.", "zero_of_the_shifts": "The blank only adds HfO₂ to HfO₂, which should shift nothing, yet its vacuum step lies 0.41 ± 0.05 V from that of the stack with no layer, for an unknown cause. So the zero of these shifts is unsure by about that much, and those from the blank were mostly more negative than the measured ones. This layer's mean shift is negative from the blank and positive from the stack with no layer, so the calculation doesn't show which way it moves a threshold.", "threshold_shift_of_all_cells_V": {"mean": -0.042, "standard_error": 0.078, "cells": 124, "mean_from_the_stack_with_no_layer": 0.357}, "r2SCAN": {"vacuum_step_hafnia_less_silica_eV": -1.33, "slab_gap_eV": 1.607, "highest_filled_state_shares": {"Si": 0.04, "O": 0.95, "Hf": 0.0, "Be": 0.02, "V": 0.0}, "lowest_empty_state_shares": {"Si": 0.0, "O": 0.24, "Hf": 0.01, "Be": 0.01, "V": 0.75}, "threshold_shift_V": -0.334, "largest_force_left_eV_per_angstrom": 0.062, "dopants": {"Be": {"effective_coordination_number": 3.21, "oxygen_bond_angstrom": 1.57, "share_of_its_oxygens_on_Si": 0.62, "share_of_its_oxygens_on_Hf": 0.19}, "V": {"effective_coordination_number": 3.87, "oxygen_bond_angstrom": 1.728, "share_of_its_oxygens_on_Si": 0.09, "share_of_its_oxygens_on_Hf": 0.55}}, "Si_O_Si_bridges": 42, "oxygens_on_one_Si": 12, "O_O_bonds": 0}, "structure_from_the_learned_potentials": {"cell_angstrom": [10.5, 10.5, 30.0], "elements": "Si O O Si O O O O O O O O O O Si O O O O Si O Si O Si O O O Si O O Si O Si Si O O O O O Si O O Si Si Si Si Si O O O O O O Si Si O O O Si Si Si Si O O O O O O Si Si O O O O O Hf O O Hf Hf O O O Hf Hf O Hf O Hf O O Hf O O O O O O O O O O Hf Hf O Hf O Hf Hf Hf O O Hf O O O O O O O O Hf O O O O O O Hf O O Hf O Hf Hf O Hf O Hf Hf Hf O O O O O O O O Be O Be Be V O Be Be O V O V O Be O O O O V O V V O O O O O O", "tags": "011000001100101101111111010100100110011011101011111001101100001100000110122221121212221222111222221221211121111121112211121121211222111122212122111111111111111111111111111111111", "positions_angstrom": [[5.218, 5.362, 7.974], [1.466, 6.518, 11.575], [8.0, 4.702, 9.865], [4.324, 3.213, 6.085], [1.137, 1.319, 5.901], [6.629, 0.207, 6.103], [0.399, 10.289, 8.055], [4.559, 6.758, 7.415], [2.358, 5.234, 9.437], [6.22, 1.445, 12.729], [2.836, 3.386, 5.443], [2.194, 7.564, 6.631], [0.804, 8.518, 10.083], [7.838, 1.337, 8.221], [1.611, 3.751, 9.184], [9.93, 6.368, 9.821], [4.456, 1.588, 6.214], [8.838, 9.37, 9.44], [4.018, 7.082, 10.957], [10.052, 1.271, 11.889], [5.482, 5.257, 9.539], [4.119, 10.061, 9.363], [2.925, 0.562, 9.75], [5.255, 0.416, 15.645], [0.028, 6.51, 5.482], [9.531, 1.243, 10.342], [10.154, 7.907, 7.636], [0.187, 7.249, 10.917], [5.563, 3.87, 5.209], [4.366, 4.037, 7.508], [4.739, 1.783, 13.19], [4.326, 9.26, 6.262], [7.028, 4.199, 5.911], [9.402, 5.009, 9.136], [9.381, 7.927, 11.679], [3.38, 8.829, 8.627], [7.637, 2.713, 6.119], [4.76, 9.543, 10.736], [5.918, 7.382, 15.25], [1.472, 2.885, 6.18], [3.452, 4.686, 11.73], [5.246, 8.274, 13.048], [5.234, 8.141, 11.403], [0.607, 7.782, 6.313], [2.867, 5.919, 10.875], [0.201, 0.11, 6.434], [8.285, 0.538, 9.579], [4.289, 0.862, 14.43], [9.333, 6.146, 13.515], [9.297, 3.761, 15.104], [0.259, 2.682, 17.241], [1.792, 2.91, 7.771], [9.182, 0.542, 6.122], [4.694, 4.694, 12.769], [6.508, 4.362, 10.464], [9.522, 5.233, 7.532], [6.282, 2.8, 10.422], [2.097, 2.858, 10.398], [10.381, 8.952, 8.868], [7.81, 1.194, 6.619], [5.103, 0.162, 6.655], [3.623, 8.076, 7.202], [0.014, 3.888, 9.428], [6.118, 4.913, 11.992], [5.194, 0.178, 8.263], [0.514, 9.245, 5.598], [6.644, 5.122, 7.206], [0.252, 3.848, 5.706], [9.777, 5.136, 5.945], [2.441, 1.432, 11.017], [4.639, 3.351, 13.658], [8.309, 4.967, 5.223], [2.638, 9.288, 18.873], [5.474, 8.468, 22.966], [5.475, 5.749, 22.782], [1.977, 7.004, 24.364], [1.976, 5.75, 22.782], [9.692, 2.631, 12.648], [9.071, 4.377, 20.294], [5.472, 1.748, 24.355], [4.407, 7.627, 17.852], [3.722, 0.455, 24.72], [3.308, 7.686, 15.092], [7.223, 9.586, 23.252], [0.224, 4.341, 23.27], [1.971, 3.223, 22.973], [2.908, 5.765, 15.478], [7.22, 2.895, 24.789], [8.97, 1.748, 24.358], [8.973, 3.226, 22.977], [8.899, 0.811, 17.323], [5.397, 0.982, 20.601], [6.543, 10.066, 15.008], [7.223, 8.15, 24.786], [1.967, 0.5, 22.769], [8.978, 5.754, 22.788], [8.97, 0.501, 22.769], [1.976, 8.47, 22.966], [7.166, 4.485, 21.1], [0.221, 2.895, 24.791], [5.472, 0.497, 22.768], [7.243, 1.154, 20.981], [3.723, 4.338, 23.262], [5.825, 6.562, 17.05], [0.33, 4.583, 21.191], [5.422, 5.412, 20.592], [3.725, 8.152, 24.784], [2.071, 5.587, 20.683], [5.119, 3.245, 17.592], [1.837, 0.018, 20.288], [0.199, 9.942, 21.206], [3.76, 4.38, 21.124], [5.474, 7.002, 24.365], [5.671, 1.732, 16.471], [3.774, 6.828, 20.603], [8.256, 9.382, 19.873], [7.22, 0.454, 24.725], [3.727, 5.707, 24.737], [3.648, 1.548, 12.039], [5.655, 10.002, 19.398], [9.298, 0.128, 12.86], [3.724, 9.586, 23.248], [5.027, 2.461, 19.371], [9.814, 6.238, 16.135], [7.224, 5.707, 24.742], [7.437, 7.44, 17.831], [8.974, 8.473, 22.974], [3.075, 2.871, 17.287], [9.082, 0.628, 20.566], [5.474, 3.222, 22.97], [0.232, 5.708, 24.745], [1.97, 1.748, 24.356], [9.413, 9.726, 15.454], [4.389, 8.526, 19.703], [2.866, 8.718, 16.825], [9.559, 4.89, 18.485], [0.225, 9.588, 23.25], [0.219, 0.453, 24.725], [8.976, 7.005, 24.37], [0.177, 6.467, 18.133], [7.223, 4.34, 23.267], [4.531, 4.988, 16.418], [3.721, 2.896, 24.786], [0.228, 8.151, 24.784], [2.013, 1.877, 19.586], [1.123, 0.881, 11.799], [4.268, 5.851, 13.828], [9.94, 8.383, 17.789], [6.213, 7.386, 20.262], [8.783, 7.502, 13.048], [7.699, 3.158, 17.28], [6.496, 1.529, 11.24], [6.408, 8.554, 14.257], [8.385, 10.24, 14.313], [1.268, 5.044, 14.634], [9.056, 2.694, 13.987], [8.094, 8.486, 10.728], [1.114, 7.009, 19.763], [7.763, 7.805, 19.497], [1.88, 6.742, 16.966], [8.953, 2.376, 16.618], [6.746, 7.857, 10.9], [4.646, 7.349, 14.186], [5.79, 5.05, 18.604], [7.884, 8.553, 13.704], [8.86, 6.704, 20.04], [0.175, 0.15, 18.887], [10.251, 9.97, 17.369], [4.333, 9.941, 16.522], [1.677, 2.945, 18.238], [10.054, 5.325, 14.804], [3.701, 9.996, 21.099], [7.129, 0.284, 10.607], [1.242, 9.946, 16.56], [1.733, 4.561, 18.82], [8.469, 1.581, 14.932], [9.452, 2.459, 20.029]]}, "structure_after_r2SCAN": {"cell_angstrom": [10.5, 10.5, 30.0], "elements": "Si O O Si O O O O O O O O O O Si O O O O Si O Si O Si O O O Si O O Si O Si Si O O O O O Si O O Si Si Si Si Si O O O O O O Si Si O O O Si Si Si Si O O O O O O Si Si O O O O O Hf O O Hf Hf O O O Hf Hf O Hf O Hf O O Hf O O O O O O O O O O Hf Hf O Hf O Hf Hf Hf O O Hf O O O O O O O O Hf O O O O O O Hf O O Hf O Hf Hf O Hf O Hf Hf Hf O O O O O O O O Be O Be Be V O Be Be O V O V O Be O O O O V O V V O O O O O O", "tags": "011000001100101101111111010100100110011011101011111001101100001100000110122221121212221222111222221221211121111121112211121121211222111122212122111111111111111111111111111111111", "positions_angstrom": [[5.218, 5.362, 7.974], [1.534, 6.526, 11.565], [8.039, 4.696, 9.856], [4.324, 3.213, 6.085], [1.137, 1.319, 5.901], [6.629, 0.207, 6.103], [0.399, 10.289, 8.055], [4.559, 6.758, 7.415], [2.423, 5.239, 9.442], [6.28, 1.514, 12.713], [2.836, 3.386, 5.443], [2.194, 7.564, 6.631], [0.834, 8.518, 10.061], [7.838, 1.337, 8.221], [1.662, 3.756, 9.186], [9.975, 6.366, 9.813], [4.456, 1.588, 6.214], [8.854, 9.364, 9.468], [4.087, 7.084, 10.992], [10.103, 1.274, 11.881], [5.503, 5.269, 9.537], [4.143, 10.046, 9.367], [2.975, 0.561, 9.776], [5.453, 0.438, 15.652], [0.028, 6.51, 5.482], [9.54, 1.24, 10.35], [10.154, 7.907, 7.636], [0.254, 7.238, 10.897], [5.563, 3.87, 5.209], [4.366, 4.037, 7.508], [4.805, 1.805, 13.209], [4.326, 9.26, 6.262], [7.028, 4.199, 5.911], [9.443, 5.004, 9.133], [9.458, 7.897, 11.688], [3.38, 8.829, 8.627], [7.637, 2.713, 6.119], [4.804, 9.527, 10.732], [6.101, 7.387, 15.254], [1.472, 2.885, 6.18], [3.514, 4.7, 11.75], [5.381, 8.299, 13.06], [5.311, 8.145, 11.414], [0.607, 7.782, 6.313], [2.936, 5.925, 10.879], [0.201, 0.11, 6.434], [8.29, 0.539, 9.584], [4.439, 0.884, 14.476], [9.544, 6.146, 13.567], [9.531, 3.731, 15.138], [0.533, 2.654, 17.277], [1.792, 2.91, 7.771], [9.182, 0.542, 6.122], [4.776, 4.701, 12.763], [6.542, 4.364, 10.436], [9.522, 5.233, 7.532], [6.283, 2.809, 10.374], [2.178, 2.871, 10.395], [10.381, 8.952, 8.868], [7.81, 1.194, 6.619], [5.103, 0.162, 6.655], [3.623, 8.076, 7.202], [0.067, 3.9, 9.444], [6.191, 4.9, 11.974], [5.194, 0.178, 8.263], [0.514, 9.245, 5.598], [6.644, 5.122, 7.206], [0.252, 3.848, 5.706], [9.777, 5.136, 5.945], [2.502, 1.446, 11.03], [4.686, 3.373, 13.671], [8.309, 4.967, 5.223], [2.914, 9.259, 18.905], [5.776, 8.447, 23.01], [5.778, 5.728, 22.826], [2.28, 6.982, 24.407], [2.279, 5.728, 22.826], [9.759, 2.625, 12.658], [9.368, 4.366, 20.356], [5.774, 1.727, 24.399], [4.686, 7.614, 17.867], [4.025, 0.434, 24.764], [3.505, 7.682, 15.12], [7.526, 9.564, 23.296], [0.527, 4.319, 23.313], [2.274, 3.202, 23.017], [3.138, 5.749, 15.506], [7.523, 2.874, 24.833], [9.273, 1.727, 24.402], [9.276, 3.205, 23.02], [9.161, 0.8, 17.37], [5.687, 0.91, 20.622], [6.727, 10.084, 14.986], [7.525, 8.128, 24.83], [2.27, 0.478, 22.812], [9.28, 5.733, 22.832], [9.273, 0.48, 22.813], [2.278, 8.449, 23.009], [7.453, 4.462, 21.142], [0.524, 2.873, 24.835], [5.775, 0.476, 22.812], [7.528, 1.004, 21.035], [4.026, 4.317, 23.306], [6.071, 6.532, 17.042], [0.638, 4.544, 21.235], [5.715, 5.383, 20.63], [4.028, 8.13, 24.828], [2.368, 5.544, 20.728], [5.374, 3.226, 17.629], [2.128, -0.016, 20.318], [0.505, 9.915, 21.244], [4.062, 4.34, 21.159], [5.777, 6.98, 24.408], [5.923, 1.746, 16.459], [4.067, 6.791, 20.644], [8.555, 9.328, 19.893], [7.523, 0.432, 24.768], [4.03, 5.685, 24.781], [3.676, 1.542, 12.097], [5.941, 9.941, 19.416], [9.406, 0.111, 12.869], [4.027, 9.565, 23.292], [5.346, 2.398, 19.385], [10.087, 6.188, 16.18], [7.527, 5.685, 24.786], [7.696, 7.377, 17.842], [9.277, 8.451, 23.018], [3.349, 2.81, 17.325], [9.382, 0.581, 20.597], [5.777, 3.201, 23.014], [0.534, 5.686, 24.789], [2.273, 1.727, 24.4], [9.64, 9.709, 15.478], [4.66, 8.48, 19.73], [3.124, 8.696, 16.86], [9.862, 4.854, 18.544], [0.528, 9.567, 23.294], [0.522, 0.432, 24.769], [9.279, 6.984, 24.414], [0.447, 6.452, 18.193], [7.526, 4.319, 23.311], [4.773, 4.974, 16.433], [4.024, 2.874, 24.83], [0.531, 8.13, 24.828], [2.278, 1.847, 19.622], [1.169, 0.891, 11.775], [4.429, 5.874, 13.826], [10.194, 8.356, 17.816], [6.502, 7.356, 20.299], [8.951, 7.48, 13.089], [7.955, 3.125, 17.318], [6.522, 1.565, 11.222], [6.573, 8.562, 14.254], [8.576, 10.216, 14.363], [1.499, 5.029, 14.646], [9.213, 2.671, 14.034], [8.168, 8.437, 10.746], [1.409, 6.967, 19.808], [8.035, 7.77, 19.5], [2.148, 6.723, 17.015], [9.216, 2.358, 16.663], [6.809, 7.84, 10.895], [4.816, 7.359, 14.202], [6.023, 5.029, 18.632], [8.06, 8.526, 13.749], [9.151, 6.688, 20.06], [0.433, 0.12, 18.915], [10.513, 9.946, 17.385], [4.568, 9.951, 16.554], [1.95, 2.91, 18.274], [10.291, 5.3, 14.831], [3.996, 9.959, 21.129], [7.132, 0.304, 10.608], [1.499, 9.931, 16.583], [2.037, 4.519, 18.853], [8.678, 1.544, 14.982], [9.689, 2.436, 20.115]]}, "run_times": ["melt and quench of 2 cells with the learned potential PET-MAD, 64 runs (177 atoms): 2,160 to 5,797 s each on 4 vCPUs (AMD EPYC, Intel Xeon).", "r²SCAN relaxation, 128 runs (177 atoms): 133 to 955 s each on 16 vCPUs (AMD EPYC, Intel Xeon).", "HSE06 single point, 4 runs (177 atoms): 702 to 1,275 s each on 16 vCPUs (AMD EPYC, Intel Xeon)."]}